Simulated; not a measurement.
{"material": "an amorphous solid of 27.4% PbO, 3.9% Bi₂O₃, 68.7% SiO₂ by moles", "nominal_atomic_percent": {"Bi": 2.75, "O": 62.95, "Pb": 9.78, "Si": 24.52}, "how_its_cells_were_made": "The learned potential PET-MAD-S 1.6 cooled 6 melts of about 100 atoms (starting temperature 3700 to 4300 K) at 82 to 95 K/ps, with its pressure corrected to DFT's, to 45% of their starting temperature, and then to 300 K in a few ps. VASP, in r²SCAN+rVV10 without spin, then relaxed each glass's atoms and volume at 0 K. Springs kept the hot anions from pairing. So fast a quench leaves more disorder than a real glass has, and the composition may really crystallise or unmix.", "cell": "Number 3 of 6. One cell's values scatter about the glass's.", "atoms_in_the_cell": {"Bi": 2, "O": 63, "Pb": 10, "Si": 25}, "structure": {"method": "A learned potential's quench, last relaxed in r²SCAN+rVV10 by our DFT code.", "cubic_cell_side_angstrom": 11.6, "positions_angstrom": {"Bi": [[8.42, 8.75, 6.43], [7.32, 7.35, 10.21]], "O": [[3.49, 0.13, 7.13], [6.04, 1.37, 2.8], [6.1, 8.12, 5.8], [6.01, 6.57, 8.69], [4.03, 5.48, 3.23], [9.49, 0.7, 6.99], [4.29, 5.55, 7.0], [10.48, 10.9, 0.8], [2.28, 7.13, 7.76], [8.78, 4.93, 8.58], [3.6, 2.34, 2.8], [1.76, 4.88, 6.44], [8.4, 2.01, 3.62], [6.54, 9.87, 3.86], [9.01, 4.21, 0.11], [11.58, 10.69, 10.04], [0.68, 7.64, 9.9], [9.07, 6.72, 6.64], [0.46, 8.97, 1.65], [8.19, 2.4, 8.82], [11.42, 3.64, 10.85], [11.28, 5.61, 7.75], [6.37, 4.11, 7.79], [3.28, 7.97, 9.99], [10.04, 8.8, 10.97], [8.7, 5.82, 2.16], [6.8, 5.7, 0.24], [10.64, 6.23, 11.35], [0.67, 8.93, 4.26], [2.96, 6.88, 5.23], [2.01, 11.12, 5.03], [11.02, 4.63, 1.75], [10.01, 9.75, 7.5], [4.37, 4.67, 9.46], [10.98, 10.96, 5.34], [5.99, 11.1, 0.66], [4.1, 7.01, 0.7], [4.99, 0.56, 9.24], [3.07, 3.14, 10.97], [5.69, 8.52, 10.65], [11.59, 3.04, 7.51], [9.8, 7.22, 9.07], [3.36, 2.49, 8.36], [2.06, 7.21, 2.83], [4.32, 0.86, 4.8], [0.36, 11.58, 7.66], [1.8, 9.54, 8.48], [4.09, 11.2, 2.55], [0.29, 11.23, 3.0], [7.12, 3.65, 1.88], [6.22, 3.53, 4.33], [1.77, 4.48, 8.97], [2.25, 0.37, 9.4], [8.47, 3.61, 6.35], [4.54, 8.09, 3.56], [4.34, 9.92, 5.46], [3.75, 9.61, 0.42], [7.41, 8.84, 8.26], [8.96, 11.23, 10.25], [3.84, 0.8, 0.31], [9.87, 4.8, 4.22], [11.0, 6.95, 3.04], [1.51, 11.3, 0.69]], "Pb": [[5.18, 8.74, 7.87], [5.67, 1.65, 11.06], [7.75, 5.33, 4.98], [4.54, 4.94, 0.93], [7.75, 0.12, 8.43], [10.62, 2.1, 9.36], [3.96, 3.69, 4.66], [10.06, 2.46, 5.15], [1.88, 1.91, 0.92], [7.57, 11.04, 2.3]], "Si": [[0.77, 4.41, 7.67], [3.57, 0.89, 8.57], [3.42, 6.92, 3.65], [2.79, 6.13, 6.62], [5.28, 5.21, 8.25], [1.98, 8.05, 9.06], [4.37, 11.0, 0.93], [5.43, 9.0, 4.59], [10.76, 7.48, 10.36], [9.76, 6.06, 7.95], [4.22, 8.23, 11.31], [10.2, 5.54, 2.83], [10.59, 11.12, 6.9], [10.6, 4.63, 0.15], [0.64, 7.98, 2.93], [10.19, 10.43, 10.86], [7.95, 3.68, 7.88], [7.89, 4.86, 1.08], [3.06, 3.66, 9.48], [0.35, 10.6, 1.49], [3.51, 11.29, 5.6], [7.01, 2.67, 3.21], [0.63, 10.54, 4.42], [4.46, 1.04, 3.18], [1.11, 10.93, 8.93]]}}, "density": {"method": "The volume that VASP's r²SCAN+rVV10 gave after the learned potential's quench.", "known_error": "It was 4% from the measured density (root mean square) in 45 oxide glasses and dense films.", "g_per_cm3": 4.47}, "thermal_conductivity": {"method": "Calculated by the harmonic theory of Allen and Feldman, in r²SCAN+rVV10 without spin, by our plane-wave PAW DFT code. That relaxed the cell's atoms again at its volume, to 0.003 eV/Å, and found its force constants by perturbation theory, at 500 eV and Γ. They were interpolated to 4×4×4 wavevectors, with the long-ranged forces of the Born charges. A mode's diffusivity sums its couplings to the others by the heat flux, and we gave that sum's delta function a Gaussian's standard deviation of 1.3 meV, which is four spacings of the lower half of the modes. The modes have Bose–Einstein statistics, and the structure is frozen at every temperature. Anharmonicity, the long free paths of sound waves, any electrons' heat and a film's interfaces are left out.", "known_error": "It usually reads low, and it failed its check on films. For about 55 bulk oxide glasses at room temperature, it gave a median 0.8 of the measured value, and 0.65 to 1.1 for eight in ten. About a quarter of those were measured as diffusivities, which we multiplied by our own heat capacities. For 19 oxide and nitride films the median was 0.8 too, but that range was 0.5 to 1.6, and it predicted the changes between one laboratory's films no better than assuming none. In–Zn and In–Ga–Zn oxides read 0.45 to 0.75, and no oxide of Hf or Zr could be checked. Other temperatures are nearly unchecked, and the cold values can be much lower still, as Si₃N₄'s was at 100 K.", "cautions": ["Some of these results are doubtful; see the notes after them."], "at_300_k_w_per_m_k": 0.556, "along_x_y_and_z_at_300_k_w_per_m_k": [0.56, 0.558, 0.549], "by_temperature_w_per_m_k": {"100 K": 0.299, "150 K": 0.394, "200 K": 0.464, "250 K": 0.516, "300 K": 0.556, "400 K": 0.611, "500 K": 0.646, "600 K": 0.669}, "notes_on_the_results": {"cautions": ["In this cell, some interpolated modes away from Γ are imaginary, and are left out."]}}, "dielectric_response": {"method": "Perturbation theory in r²SCAN+rVV10 by our DFT code, on a shifted 2×2×2 mesh, with the ions' part from the harmonic modes at Γ. One soft mode can dominate that part in a cell.", "known_error": "These weren't themselves checked against measurements. In 356 oxide cells both constants were a median 2% above those of a method in VASP, whose static constant erred by about 25% against measured oxides. That one was 1.6 to 1.8 times too high for five of nine films with much La or Zr, and only 0.4 to 0.6 of the four highest measured constants, those of Nb₂O₅, SrTa₂O₆, LaLuO₃ and a bismuth borate.", "electronic_dielectric_constant": 2.9, "static_dielectric_constant": 12.1, "mean_born_charges_e": {"Bi": 3.4, "O": -1.87, "Pb": 2.67, "Si": 3.37}}, "run_times": ["r²SCAN+rVV10 relaxation, perturbation theory with a field and Allen–Feldman sums in our DFT code (100 atoms): 532 s on 16 vCPUs (AMD EPYC)."]}